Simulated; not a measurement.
{"formula": "RbTl2F3", "space_group": "Pmc2_1", "property": "spin–orbit splittings at the band edges", "method": {"name": "r²SCAN with spin–orbit coupling", "program": "dft", "known_error": "In our tests on 11 semiconductors with no atom heavier than tellurium, r²SCAN's split-off energies were typically 5% under the measured ones (in Carrier and Wei, arXiv:cond-mat/0403409), while its gaps are usually too narrow, and its spin splittings have had only one test against measurement (Sakano et al., arXiv:1205.3005)."}, "notes": ["The bands, and so the gap, were made self-consistent with spin–orbit coupling, with no atom moved.", "Coordinates of k are in the reciprocal axes of the conventional cell.", "The remaining notes are on the crystal's structure and ground state.", "Without spin–orbit coupling, the gap in r²SCAN+rVV10 of a halide of Tl or Pb is typically about 10% too narrow.", "With spin–orbit coupling a gap in r²SCAN+rVV10 is usually too narrow, so it needn't be nearer the real one than the gap without."], "caution": "The crystal's structure or ground state is in some doubt; see the notes after the results.", "structure": {"cell": {"a": 3.511, "b": 10.36, "c": 6.868}, "sites": [["Rb", "2a", 0, 0.0674, 0], ["Tl", "2a", 0, 0.2764, 0.4425], ["Tl", "2b", 0.5, 0.4073, 0.8645], ["F", "2a", 0, 0.3312, 0.0791], ["F", "2b", 0.5, 0.1209, 0.3194], ["F", "2b", 0.5, 0.1908, 0.7477]], "relaxed_in": "r²SCAN+rVV10", "starting_structure": "a calculated one from the Alexandria database"}, "values": {"r²SCAN_gap_without_the_coupling_eV": 2.75, "r²SCAN_gap_with_the_coupling_eV": 2.65, "valence_top_at": "near k = (0.26, 0, 0)", "conduction_bottom_at": "zone-boundary point k = (0, 0.5, 0)", "valence_spin_splitting_meV": 1, "conduction_spin_splitting_meV": 0, "conduction_spin_splitting_coefficient_α_eV_Å": "under 0.05"}, "ground_state": {"method": "r²SCAN+rVV10", "program": "dft", "energy_above_hull_meV_per_atom": 37, "magnetic_order": "none"}, "notes_on_the_results": {"notes": ["Without the coupling, neither edge is a threefold level that lies clear of the other bands, so no split-off energy is given.", "Spins at the valence edge: the band's two branches lie within 1 meV of each other. The edge is a valley away from the k-points at which time reversal makes them meet, so it has no linear coefficient. Of such points the band comes nearest to the edge at the zone-boundary point k = (0.5, 0.5, 0), 91 meV lower, near which its branches part by 2αk, with α of 0.06 eV Å along [1 0 0] and next to nothing across it.", "Spins at the conduction edge: the band's two branches lie within 1 meV of each other. Near the zone-boundary point k = (0, 0.5, 0) they have no splitting that is linear in k, or one with a coefficient under 0.05 eV Å. The fit gives about 0.045, which is too small to be resolved here.", "The remaining notes are on the crystal's structure and ground state.", "The crystal's relaxation moved far from the starting structure."]}, "run_times": {"this_property": ["r²SCAN single point, 2 runs (12 atoms): 10 s (40 k-points) and 24 s (162 k-points) on 4 vCPUs (Intel Xeon).", "r²SCAN single point with band energies (12 atoms, 40 k-points, bands at 79 k-points): 12 s on 16 vCPUs (Intel Xeon).", "r²SCAN single point with band energies, 2 runs (12 atoms, 40 k-points): 14 s (bands at 19 k-points) and 14 s (bands at 14 k-points) on 4 vCPUs (Intel Xeon).", "r²SCAN+SOC single point with band energies (12 atoms, 40 k-points, with a search for the band edges over many further k-points): 27 s on 16 vCPUs (Intel Xeon).", "Together these used 15 vCPU-minutes."]}}